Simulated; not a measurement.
{"formula": "LaMg2NbN4", "space_group": "Pmn2_1", "property": "electronic permittivity and Born charges", "method": {"name": "HSE06 perturbation theory, with the ions held, on the structure from r²SCAN", "program": "dft", "known_error": "In our tests of HSE06 on 19 crystals without moments, the electronic permittivity was typically 2% from the measured one, and at worst 35% too low."}, "notes": ["The indices and the reflectance, at normal incidence, hold well below the gap and above the vibrations, and the polarisability is by Clausius and Mossotti's relation. A single permittivity is a mean over directions, and the single index and the reflectance follow from the mean electronic permittivity. The principal indices are listed lowest first, and the birefringence is their spread.", "Tensors have x along a and y in the plane of a and b, and a Born tensor is that of the atom at its site's listed position, with a row for each direction of the field. An element's sites are numbered in the structure's order.", "The structure's stability wasn't tested in HSE06.", "The remaining notes are on the crystal's structure and ground state.", "The gap in r²SCAN is typically 20 to 30% too narrow, by our tests."], "structure": {"cell": {"a": 7.4, "b": 5.938, "c": 5.465}, "sites": [["La", "2a", 0, 0.1776, 0], ["Mg", "4b", 0.2493, 0.3316, 0.4846], ["Nb", "2a", 0, 0.8056, 0.4797], ["N", "2a", 0, 0.1352, 0.5322], ["N", "2a", 0, 0.786, 0.1245], ["N", "4b", 0.2162, 0.6608, 0.6055]], "relaxed_in": "r²SCAN", "starting_structure": "a calculated one from the Alexandria database"}, "values": {"electronic_permittivity": 5.38, "refractive_index": 2.32, "principal_refractive_indices": [2.248, 2.323, 2.387], "birefringence": 0.14, "reflectance_below_the_gap": 0.158, "electronic_polarisability_Å3_per_formula_unit": 17.0, "electronic_permittivity_tensor": [[5.7, 0, 0], [0, 5.05, 0], [0, 0, 5.39]], "born_charges_e": [{"site": "La", "mean": 4.01, "tensor": [[4.78, 0, 0], [0, 3.41, -0.11], [0, -0.57, 3.83]]}, {"site": "Mg", "mean": 2.06, "tensor": [[1.87, -0.14, -0.15], [0.09, 2.26, 0.15], [0.28, -0.18, 2.06]]}, {"site": "Nb", "mean": 3.62, "tensor": [[4.1, 0, 0], [0, 3.02, -0.39], [0, -0.15, 3.73]]}, {"site": "N1", "mean": -2.75, "tensor": [[-1.75, 0, 0], [0, -3.55, -0.4], [0, -0.43, -2.93]]}, {"site": "N2", "mean": -2.81, "tensor": [[-1.7, 0, 0], [0, -2.35, 0.12], [0, 0.29, -4.37]]}, {"site": "N3", "mean": -3.1, "tensor": [[-4.59, 0.58, -0.54], [0.5, -2.52, 0.35], [-0.7, 0.35, -2.19]]}]}, "ground_state": {"method": "r²SCAN", "program": "dft", "energy_above_hull_meV_per_atom": 10, "magnetic_order": "none"}, "run_times": {"this_property": ["HSE06 single point (16 atoms, 18 k-points): 24 s on 16 vCPUs (Intel Xeon).", "HSE06 DFPT permittivity and Born charges with their ground state (16 atoms, 18 k-points, further k-points of its own for the field's response): 3.0 min on 16 vCPUs (Intel Xeon).", "Together these used 54 vCPU-minutes."]}}